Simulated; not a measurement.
{"step": "SiH4* + F* → SiH3* + HF*", "face": "hexagonal MoSi₂(10-11)", "about": "Part of a network of reactions for the thermal atomic layer deposition of MoSi2 on itself. The slab was cut from the crystal at rev-vdW-DF2's lattice (a = 4.612, c = 6.600 Å), and is 6.8 Å thick, with its lowest 45% of atoms held and Si outermost. In rev-vdW-DF2 it had the lowest surface energy, by only 0.7%, of 24 endings of 6 low-index faces that aren't polar, each in its smallest cell, at chemical potentials midway between those of the film's equilibria with its two neighbouring solids. In rev-vdW-DF2's tests of this slab with Cl, CO and an adatom, a finer k-mesh than the energies' moved an energy of adsorption by up to 0.02 eV (1.5%), a wider cell (where the site was the same) by 0.02 eV (1.3%), and more held layers by 0.03 eV (2.0%), where the percentages are of those energies' mean size. The solid MoSi2 of a cycle's reactions is the usual form, against which this one's static energy is +0.028 eV an atom in rev-vdW-DF2. The film is taken to be this form of the crystal, though it may grow in another, or be amorphous.", "method": "Plane-wave PAW DFT in our DFT code. rev-vdW-DF2 made the structures and vibrations, from starts that learned potentials proposed, and r²SCAN+rVV10, optB88-vdW and RPBE are single points on those structures. optB88-vdW is close kin to rev-vdW-DF2, so their agreement shows little, and RPBE has no dispersion, so it binds large fragments too weakly. A star marks what is adsorbed. Each fragment is alone in its cell on a clean face, where a film that grows is crowded and rough. Energies are electronic, with no zero-point energy unless they say so. The slab is Mo18Si42, with its lowest 27 atoms held, in a cell of 1.07 nm² by 25 Å, with a dipole correction. Its k-mesh is 2×2 shifted for structures and 3×3 for energies, which are extrapolated from a Gaussian smearing of 0.2 eV. Each energy had a search for lower electronic states. rev-vdW-DF2's also tested for a magnet, and the other methods have spin only where it found one. Wavenumbers are with the slab held still, so by the reduced mass the stretch of a bond to one of its atoms is too low, by up to about half where that atom is much the lighter. Reactants and products are each at their lowest found, and apart, from runs that aren't among those timed here. For a metal complex that any cycle doses, a whole silane, H2, O2, O3 and N2O, that is only among the forms in which it lands from the gas. Atoms count as bonded within 1.22 times the sum of their covalent radii plus 0.1 Å, and hollows of different stacking aren't told apart.", "search": "The learned potential PET-MAD began 18 scans and 40 guesses with the bonds half made, and refined the lowest, which it also tried at 24 other places. Another learned potential climbed from 32 copies of the lowest tops. DFT tried 3 of the lowest paths, and a lower one may exist. Moves between sites and conformers are taken to be faster than the step. One calculator jumped between all these structures, which is the likely cause of any warning on its trajectory's energy.", "known_errors": ["Against 15 barriers of small molecules on Ru, Rh, Ir and NiAl, derived from measurements (three are those of functionals that match molecular beams, one of them RPBE), the mean absolute error was 0.41 eV (46% of the mean size) in rev-vdW-DF2, 0.50 (55%) in r²SCAN+rVV10, 0.35 (39%) in optB88-vdW and 0.16 (18%) in RPBE. On average rev-vdW-DF2 put the 7 from the gas 0.56 eV (77%) too low, the 5 splittings on the surface 0.29 eV (31%) too low and the 3 recombinations 0.28 eV (22%) too high. In rev-vdW-DF2, 29 differences between them of over 0.2 eV (0.87 on average) were 58% off, and 86% had the right sign. So rev-vdW-DF2 missed our pass mark (0.2 eV and 25%, with differences under 50% off and 85% right in sign). RPBE met it. Trends between faces are barely tested. No measured case had a halogen, a precursor or a large ligand, or was on Mo or a silicide.", "A random 162 steps were searched again on PET-MAD alone, about three times as hard and from another seed. In rev-vdW-DF2 its top was over 0.1 eV lower (about 14% of a typical barrier) in 24, and that much higher in 11. Only 10 of the lower ones were converged saddles that lead to the products, and those were at most 0.5 eV lower.", "As a test of the program alone, VASP made r²SCAN+rVV10 single points on the same structures for 1099 steps of smaller fragments without spin. Its barriers differed from our DFT code's by a mean 0.004 eV (0.6% of their mean size), and by at most 0.03."], "outcome": "The top is a saddle that was converged on DFT's forces, with a negative curvature along its mode. DFT relaxations from its two sides gave the structures before and after it. Those could stop at 0.05 eV/Å, so either may be a shelf and no true minimum.", "top_above_the_reactants_eV": {"rev-vdW-DF2": 1.65, "r²SCAN+rVV10": 1.68, "optB88-vdW": 1.82, "RPBE": 1.75, "range": "0.17 eV, 10% of their mean size (0.17 eV without RPBE)"}, "reaction_energy_eV": {"rev-vdW-DF2": 0.43, "r²SCAN+rVV10": 0.39, "optB88-vdW": 0.64, "RPBE": 0.53, "range": "0.25 eV, 50% of their mean size (0.25 eV without RPBE)", "signs": "agree"}, "rates": {"about": "By transition-state theory, at kT/h over the highest in free energy of the top and the two sides, with no tunnelling, diffusion or count of equivalent paths. Where two fragments meet, a constant is per site, and is to be multiplied by both coverages. The adsorbate's atoms vibrate harmonically on a rigid slab, with imaginary modes and those under 50 cm⁻¹ raised to that, which understates the entropy of what is loosely bound.", "°C": [200, 300, 400], "forward": {"rev-vdW-DF2_zero_point_change_to_the_top_eV": -0.09, "rev-vdW-DF2_prefactor_over_the_top_at_300_°C_per_s": "1.7e+11", "log10_rate_constant_per_s": {"rev-vdW-DF2": [-5.4, -2.5, -0.4], "r²SCAN+rVV10": [-5.7, -2.8, -0.7], "optB88-vdW": [-7.3, -4.0, -1.7], "RPBE": [-6.5, -3.4, -1.2], "range": [1.9, 1.5, 1.3], "range_without_RPBE": [1.9, 1.5, 1.3]}}, "backward": {"rev-vdW-DF2_zero_point_change_to_the_top_eV": -0.09, "rev-vdW-DF2_prefactor_over_the_top_at_300_°C_per_s": "9.5e+11", "log10_rate_constant_per_s": {"rev-vdW-DF2": [0.0, 2.1, 3.5], "r²SCAN+rVV10": [-0.8, 1.5, 3.0], "optB88-vdW": [0.3, 2.4, 3.8], "RPBE": [-0.1, 2.0, 3.5], "range": [1.1, 0.9, 0.8], "range_without_RPBE": [1.1, 0.9, 0.8]}}}, "in_rev-vdW-DF2": {"apart": {"SiH4*": "no bond to the slab", "F*": "F to 1 Si", "HF*": "no bond to the slab", "SiH3*": "Si to 1 Mo and 1 Si; H to 1 Mo"}, "along_the_path": {"before": {"eV_against_the_top_on_the_structures_mesh": -1.2, "parting_Si1–H3_Å": 1.5, "forming_H3–F6_Å": 3.14, "bonded": "F to 1 Si"}, "top": {"eV_against_the_top_on_the_structures_mesh": 0.0, "parting_Si1–H3_Å": 1.94, "forming_H3–F6_Å": 1.16, "bonded": "Si to 1 Si; F to 1 Si"}, "after": {"eV_against_the_top_on_the_structures_mesh": -0.82, "parting_Si1–H3_Å": 3.13, "forming_H3–F6_Å": 0.94, "bonded": "Si to 1 Si"}}, "at_the_top": {"bonds_to_the_slab_Å": {"Si1–Si(s)": [2.53], "F6–Si(s)": [1.91]}, "own_bonds_Å": {"Si1–H2": 1.5, "Si1–H4": 1.49, "Si1–H5": 1.49, "H3–F6": 1.16}, "bader_charge_e": -0.36, "bader_charges_e": {"Si1": 1.99, "H2": -0.62, "H3": 0.3, "H4": -0.62, "H5": -0.64, "F6": -0.77}, "work_function_eV": {"clean": 5.07, "with_it": 4.68}, "largest_move_of_a_slab_atom_Å": 0.43, "wavenumbers_cm-1": "672i 74 84 100 121 198 290 410 442 573 717 817 865 902 991 2134 2160 2182", "structure_Å": "Si1 0.00 0.00 2.24; H2 0.84 -0.02 3.47; H3 1.66 -0.66 1.50; H4 -0.72 1.30 2.18; H5 -0.93 -1.16 2.23; F6 2.60 -1.32 1.67; Si(s) 0.95 0.38 -0.07; Si(s) 3.23 -1.78 -0.07"}}, "notes": ["SiH4* is taken as it lands from the gas, with no full bond from its Si to the slab. A form with one may be much lower, and may be the one in which it lands on another face."], "run_times": ["a search for a fragment's poses with the learned potential PET-MAD (65 atoms): 149 s on 16 vCPUs (AMD EPYC).", "a search for a step's saddles with the learned potential PET-MAD (66 atoms): 1,731 s on 16 vCPUs (AMD EPYC).", "rev-vdW-DF2 search for a saddle and its ends in our DFT code, with the learned potential PET-MAD choosing the steps, 2 runs (66 atoms): 310 to 401 s each on 16 vCPUs (AMD EPYC).", "rev-vdW-DF2 relaxation of a slab in our DFT code (60 atoms): 35 s on 16 vCPUs (Intel Xeon).", "rev-vdW-DF2 single point on a slab in our DFT code, with a search for lower electronic states, 3 runs (60 to 66 atoms): 21 to 263 s each on 16 vCPUs (AMD EPYC, Intel Xeon).", "r²SCAN+rVV10 single point on a slab in our DFT code, with a search for lower electronic states, 2 runs (60 to 66 atoms): 94 to 209 s each on 16 vCPUs (Intel Xeon).", "optB88-vdW single point on a slab in our DFT code, with a search for lower electronic states, 2 runs (60 to 66 atoms): 23 to 38 s each on 16 vCPUs (AMD EPYC, Intel Xeon).", "RPBE single point on a slab in our DFT code, with a search for lower electronic states, 2 runs (60 to 66 atoms): 33 to 97 s each on 16 vCPUs (Intel Xeon).", "searches for saddles and their ends with a learned potential, and not DFT (66 atoms): 41 s on one shared H100.", "rev-vdW-DF2 force constants of an adsorbate by finite differences in our DFT code (66 atoms): 823 s on 16 vCPUs (Intel Xeon)."]}